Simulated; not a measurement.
{"formula": "MgCd4O5", "space_group": "I-4", "property": "lattice thermal conductivity", "of": {"temperature_K": 300}, "method": {"name": "the phonons' Boltzmann equation with three-phonon, four-phonon and isotope scattering, and wave-like tunnelling between branches, on forces from r²SCAN", "program": "The DFT code, phono3py 4.13 and FourPhonon 1.3, with our own scripts for the force constants", "known_error": "In our test of r²SCAN near 300 K on 44 crystals that are bonded in three dimensions, it lay typically 13% above single crystals' measured values and 50% above polycrystals', and one in ten was off by a factor of 2."}, "notes": ["Mg and Cd are ordered here on sites with like surroundings, over which a real sample may mix them at random. The conductivity is the ordered model's. Scattering by disorder is left out, so the disordered alloy's may be several times lower, above all where it mixes unlike masses.", "The conductivity is a mean over directions, for the perfect lattice as it is at 0 K, whether or not that survives to this temperature.", "The force constants were fitted to the forces in 142 randomly displaced supercells, with Born charges found by perturbation theory with r²SCAN.", "The strongest bonds set the cubic forces' share, which says little of a loosely held atom.", "The carriers' medians are weighted by the heat that each mode carries, and that of the free path needn't be the product of the other two. These medians follow whichever modes still carry the heat, so more scattering can raise them.", "Branches are counted from the lowest at each wavevector.", "The phonons' mesh has 882 wavevectors, and a listed mode's share of the heat is that of all its equivalent wavevectors together. The modes nearest Γ also stand for the longer waves that the mesh misses, so their shares, and those of the lowest frequencies, depend on the mesh.", "Tunnelling between branches is in the conductivity, and is left out of the shares of the heat and of the medians.", "The grains' walls are taken to scatter every phonon. The values by axis within one grain have the bulk crystal's tunnelling.", "Wavevectors q are in the reciprocal axes of the conventional cell.", "The remaining notes are on the crystal's structure and ground state.", "Another structure of this formula, one from Alexandria in space group I4/m, lies 56 meV per atom below the crystal.", "The gap of an oxide of Zn, Cd, In or tetravalent Sn in r²SCAN is often half the real one."], "values": {"conductivity_W_per_m_K": 7.7, "conductivity_by_axis_W_per_m_K": {"a": 8.3, "b": 8.3, "c": 6.5}, "isotopically_pure_conductivity_W_per_m_K": 7.8, "conductivity_in_100_nm_grains_W_per_m_K": 4.1, "conductivity_by_axis_within_one_100_nm_grain_W_per_m_K": {"a": 4.2, "b": 4.2, "c": 3.8}, "frequency_below_which_heat_is_carried_in_100_nm_grains_cm-1": {"50%": 47, "90%": 89}, "percent_of_heat_by_the_lowest_three_branches_in_100_nm_grains": 75, "lattice_thermal_diffusivity_mm2_per_s": 3.4, "isochoric_heat_capacity_MJ_per_m3_K": 2.24, "heat_carriers": {"median_free_path_nm": 79, "median_speed_km_per_s": 2.6, "median_lifetime_ps": 32, "percent_of_heat_capacity_that_carries_half_the_heat": 0.67}, "frequency_below_which_heat_is_carried_cm-1": {"50%": 39, "90%": 73}, "percent_of_heat_by_frequency_cm-1": {"0 to 20": 10, "20 to 30": 27, "30 to 40": 15, "40 to 50": 20, "50 to 60": 11, "60 to 70": 6, "70 to 80": 3, "80 to 90": 2, "90 to 100": 1, "over 100": 5}, "percent_of_heat_by_branch": {"1": 23, "2": 41, "3": 22, "4": 4, "5": 3, "6": 2, "7 to 30": 6}, "modes_that_carry_the_most_heat": [{"branch": 2, "at": "q = (1/7, 0, 1/9)", "equivalent_wavevectors": 8, "frequency_cm-1": 25, "speed_km_per_s": 3.6, "lifetime_ps": 91, "percent_of_heat": 6.7}, {"branch": 3, "at": "q = (1/7, 0, 0)", "equivalent_wavevectors": 4, "frequency_cm-1": 28, "speed_km_per_s": 4.6, "lifetime_ps": 90, "percent_of_heat": 5.3}, {"branch": 3, "at": "q = (1/7, 0, 1/9)", "equivalent_wavevectors": 8, "frequency_cm-1": 47, "speed_km_per_s": 4.8, "lifetime_ps": 34, "percent_of_heat": 4.4}, {"branch": 2, "at": "q = (1/7, 1/7, 1/9)", "equivalent_wavevectors": 8, "frequency_cm-1": 25, "speed_km_per_s": 3.6, "lifetime_ps": 63, "percent_of_heat": 4.0}, {"branch": 2, "at": "q = (1/7, 0, 0)", "equivalent_wavevectors": 4, "frequency_cm-1": 15, "speed_km_per_s": 3.1, "lifetime_ps": 140, "percent_of_heat": 3.6}, {"branch": 2, "at": "q = (1/7, 1/7, 0)", "equivalent_wavevectors": 4, "frequency_cm-1": 23, "speed_km_per_s": 3.0, "lifetime_ps": 130, "percent_of_heat": 2.9}, {"branch": 3, "at": "q = (1/7, 1/7, 0)", "equivalent_wavevectors": 4, "frequency_cm-1": 40, "speed_km_per_s": 4.5, "lifetime_ps": 53, "percent_of_heat": 2.7}, {"branch": 1, "at": "q = (1/7, 0, 0)", "equivalent_wavevectors": 4, "frequency_cm-1": 12, "speed_km_per_s": 2.7, "lifetime_ps": 110, "percent_of_heat": 2.2}], "heat_capacity_weighted_anharmonic_linewidth_percent_of_frequency": 1.3, "cubic_forces_at_classical_thermal_displacements_percent_of_harmonic": 23, "four_phonon_percent_of_heat_carrying_phonons_scattering": 13, "tunnelling_percent_of_conductivity": 2}, "structure": {"cell": {"a": 7.83, "c": 4.981}, "sites": [["Mg", "2a", 0, 0, 0], ["Cd", "8g", 0.1029, 0.2948, 0.5019], ["O", "2c", 0, 0.5, 0.25], ["O", "8g", 0.0898, 0.8146, 0.7725]], "relaxed_in": "r²SCAN", "starting_structure": "a calculated one, made by putting other elements into a structure from the Materials Project or the Crystallography Open Database and relaxing it with the learned potential PET-OMat"}, "ground_state": {"method": "r²SCAN", "program": "dft", "energy_above_hull_meV_per_atom": 102, "magnetic_order": "none"}, "notes_on_the_results": {"notes": ["The conductivity would be 17% higher without four-phonon scattering, and 2% lower in the relaxation-time approximation.", "Our own correction for the longest sound waves, which phono3py's mesh samples poorly, gives 14% of the conductivity.", "Tunnelling isn't calculated again for the mean values without four-phonon scattering, with one isotope of each element and in grains, but is held at 0.15 W/(m K).", "By the fitted force constants, the lowest optical mode at Γ is 80 cm⁻¹, moving the atoms mostly perpendicular to c, with 93% of its kinetic energy on Cd; and the lowest mode of the waves that double the cell, at q = (1/2, 1/2, 0), is 47 cm⁻¹, moving the atoms mostly perpendicular to c, with 90% of its kinetic energy on Cd.", "A separate calculation of its harmonic spectrum, by frozen waves, found no imaginary mode at its own wavevectors."]}, "run_times": {"this_property": ["Drawing of randomly displaced supercells: 2 s on 4 vCPUs (AMD EPYC).", "r²SCAN single point, 104 runs: from 10 s (50 atoms, 9 k-points) to 41 s (50 atoms, 3×3×3 k-mesh) on 16 vCPUs, summing to 25 min.", "r²SCAN single point, 42 runs: from 14 s (30 atoms, 12 k-points) to 27 s (40 atoms, 9 k-points) on 4 vCPUs (AMD EPYC), summing to 14 min.", "r²SCAN DFPT permittivity and Born charges with their ground state (10 atoms, 256 k-points, 12×12×12 k-mesh for the density and further k-points of its own for the field's response): 3.8 min on 16 vCPUs (AMD EPYC).", "phono3py and FourPhonon, phonon Boltzmann transport with three-phonon scattering and randomly sampled four-phonon processes, after a fit of force constants to given forces (10 atoms, 882 three-phonon q-points): 2.9 min on 16 vCPUs (AMD EPYC).", "Together these used 9.5 vCPU-hours."]}}